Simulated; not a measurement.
{"formula": "LiAgPb2F6", "space_group": "R-3", "property": "refractive index and optical absorption", "method": {"name": "r²SCAN with spin–orbit coupling, by independent particles, with the shift that would give HSE06's gap without the coupling, and without excitons, local fields or phonons", "program": "dft", "known_error": "In our tests it missed 15 measured gaps of compounds of Tl, Pb or Bi by 0.4 eV on average, mostly too low, and eight refractive indices were 4% too high."}, "notes": ["Each transition is smeared by 0.1 eV, which limits how well an onset is placed.", "In our tests on five halides of Tl or Pb, HSE06's gap with the coupling was 0.4 to 1.0 eV narrower than the measured one.", "The remaining notes are on the crystal's structure and ground state.", "r²SCAN puts Cu's and Ag's filled d levels too high, so such a compound's gap is typically 1 to 2 eV too narrow, and can close.", "With spin–orbit coupling a gap in r²SCAN is usually too narrow, so it needn't be nearer the real one than the gap without."], "values": {"refractive_index_at_long_wavelengths": 1.79, "electronic_permittivity": 3.19, "refractive_index_at_589_nm": 1.82, "refractive_index_at_589_nm_by_polarisation": {"across c": 1.8, "along c": 1.85}, "birefringence_at_long_wavelengths": 0.039, "birefringence_at_589_nm": 0.044, "abbe_number": 35, "onset_of_direct_absorption_at_1_per_μm_eV": 4.91, "onset_above_band_gap_eV": 0.21, "onset_of_direct_absorption_at_10_per_μm_eV": 5.75, "direct_absorption_at_589_nm_per_μm": 0, "efficiency_of_an_ideal_solar_cell_0.5_μm_thick_by_direct_absorption_percent": 0.0}, "structure": {"cell": {"a": 6.245, "c": 13.021}, "sites": [["Li", "3a", 0, 0, 0], ["Ag", "3b", 0, 0, 0.5], ["Pb", "6c", 0, 0, 0.2324], ["F", "18f", 0.0329, 0.2672, 0.0961]], "relaxed_in": "r²SCAN", "starting_structure": "a calculated one from the Alexandria database"}, "ground_state": {"method": "r²SCAN", "program": "dft", "energy_above_hull_meV_per_atom": 30, "magnetic_order": "none"}, "notes_on_the_results": {"notes": ["Every transition is moved up by 1.34 eV, which without the coupling would make the least direct gap 5.03 eV, as in HSE06. The coupling narrows r²SCAN's least direct gap by 0.27 eV, to 3.42 eV, which the shift makes 4.76 eV. It narrows r²SCAN's band gap by 0.31 eV, and the same change turns the 5.01 eV in HSE06 into 4.70 eV.", "Some polarisation reaches 1 per μm at 4.88 eV, and at 5.12 eV all of them do, a spread of 0.24 eV. By axis, it is first reached at 4.88 eV across c and 5.12 eV along c.", "Up to 12 eV, the mean ε₂, smoothed by 0.1 eV, has peaks of 3.3 at 6.6 eV, 4.1 at 8.3 eV and 3.4 at 9.8 eV.", "Without the coupling, by the same functional and shift, absorption would reach 1 per μm at 5.22 eV, which is 0.21 eV above its band gap of 5.01 eV; the spread between polarisations would be 0.60 eV; the index at 589 nm would be 1.80; the Abbe number would be 38.7; a film's efficiency would be 0.0%.", "The remaining notes are on the crystal's structure and ground state.", "The crystal's relaxation began in space group P-1 with 10 atoms in the primitive cell, and ended within 0.03 Å of the higher symmetry of space group R-3."]}, "run_times": {"this_property": ["r²SCAN single point (10 atoms, 4×4×4 k-mesh): 9 s on 4 vCPUs (Intel Xeon).", "HSE06 single point with band energies (10 atoms, 50 k-points, bands at 3 k-points): 14 s on 16 vCPUs (Intel Xeon).", "r²SCAN+SOC single point with band energies (10 atoms, 4×4×4 k-mesh, with a search for the band edges over many further k-points): 10 s on 16 vCPUs (Intel Xeon).", "r²SCAN+SOC single point with independent-particle optics (10 atoms, 80 k-points, 5,120-point k-mesh for the optics, 156 bands): 8.2 min on 16 vCPUs (Intel Xeon).", "r²SCAN single point with independent-particle optics (10 atoms, 80 k-points, 5,120-point k-mesh for the optics, 78 bands): 51 s on 16 vCPUs (Intel Xeon).", "r²SCAN single point with independent-particle optics (10 atoms, 5×5×5 k-mesh, 78 bands, k·p interpolation between the k-points): 28 s on 4 vCPUs (Intel Xeon).", "Together these used 2.6 vCPU-hours."]}}